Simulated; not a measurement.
{"property": "core-level binding energies and their shifts (XPS)", "surface": "bare CoSi₂(111), ending in a Si–Co–Si trilayer", "species": "S (sulfur atom), adsorbed whole. It is bonded to 3 Si of the surface, in a hollow with no atom of the next layer beneath it. Within the slab 3 Co–Si bonds opened and 4 Co–Si bonds formed.", "structure_from": "r²SCAN+rVV10 in our DFT code relaxed it, after a search with a learned potential. It's the lowest structure found in which the adsorbate stays whole, and its reactions, which may lead lower, weren't searched for. In that functional it lies at -4.91 eV from the clean slab and the free adsorbate.", "series": ["Core levels after adsorption of single atoms on bare CoSi₂(111), ending in a Si–Co–Si trilayer, changing the element", "Core levels after adsorption of S on bare silicides and aluminides, changing the compound"], "slab": "The slab was cut from the bulk crystal, with 3 Si–Co–Si trilayers. The lowest is held at the bulk's places. Here its cell has 54 Si, 27 Co and S in all, on 1.10 nm², which makes 0.91 of the added species per nm².", "definition": "A binding energy is the energy that takes one electron out of that atom's core shell, with the other electrons relaxed and the nuclei held, as in the main line of an X-ray photoelectron spectrum (XPS). It counts from the Fermi level. For a shift from a gas, the clean face's work function is added. A shift is this line less the other, so that a positive one is a higher binding energy. Its initial-state part is the change in the depth of the shell's Kohn–Sham level without a hole, and its final-state part is the rest, which is negative where the hole is better screened. Satellites, multiplets and vibrations are left out.", "method": "Plane-wave PAW DFT in VASP 6.6.1, in r²SCAN, RPBE and PBEsol, all on that one structure, with a cutoff of 450 eV, real-space projectors, Gaussian smearing of 0.15 eV, a shifted 3×3 mesh, and the Coulomb kernel cut off across the vacuum. The PAW files are Si_GW, Co and S_GW. Each energy is the difference of two self-consistent total energies, with and without the hole (ΔSCF). The hole is spherical and has no spin, and the rest of the core is frozen. The runs have no spin. The electron goes to the Fermi level. Our own classical correction, for a charge and its mirror image with the calculated dipole, takes out the repulsion of the hole's periodic images. Charges are Bader's, from critic2, and count the hole's own. They're only a rough guide to a shift, since a hole makes its atom's basin swell, and the border between two atoms of one element moves easily. So a species' gain of Bader electrons overstates what the hole draws from the slab, most of all where its atom is bonded to the surface. A bond here is a distance within about 0.4 Å of the sum of two covalent radii.", "scale": "The calculation gives only differences, so each functional is made to match one measured line of each element, which no shift depends on: S 2p3/2 at 170.2 eV in H2S gas (as given by Jolly, 1980); Si 2p3/2 at 107.1 eV in SiH4 gas (our estimate from the 107.3 eV that Ozaki et al., 2016 give for Si 2p, which we take for the doublet's centre); Co 2p3/2 at 778.06 eV from the Fermi level in CoTe₂ (as given by Shelke et al., 2025).", "known_errors": "Our lab check was on faces of metals, clean and with atoms or small molecules. r²SCAN missed 19 measured shifts of the substrate's own top atoms by 0.07 eV on average, or 20% of their mean size (RPBE by 0.06 eV and PBEsol by 0.06 eV), and by 0.1 at most, and had the right sign in 15 of the 15 of 0.2 eV or more. It missed 34 binding energies by 0.20 eV on average, or 0.05% (RPBE by 0.26 eV and PBEsol by 0.27 eV), and by 0.7 at most. In a change of those from one species or surface to another it missed by 0.29 eV, or 23% of the changes' mean size. That met our own marks. It had no case like this one, with such a species on this sort of substrate, so these values' errors may be larger. The scale of Co is set in a metallic crystal, and carries over to other materials less well. On such scales r²SCAN's binding energies of gases were off from measurements by -0.1 to +0.1 eV for Sn, -1.2 to -0.3 eV for Ti, -1.1 to -0.3 eV for Cr, +0.3 to +0.4 eV for Fe and +0.2 to +0.9 eV for Co (at most 0.3%), and no other element was tested. A distance between such a line and another element's has that error too, and shifts between like compounds should be surer. On the molecules by which we chose the PAW files, r²SCAN's shifts differed on average from those of all-electron PySCF, whose whole core relaxes, by 0.29 eV for S (6%; 6 molecules; 0.05 eV in the final-state part alone), 0.18 eV for Si (7%; 6 molecules; 0.11 eV in the final-state part alone) and 0.04 eV for Co (5%; 2 molecules; 0.17 eV in the final-state part alone). In tests on Al, Cu or Ru, a line moved by 0.02 eV on average and 0.07 at most with the holes twice as far apart, at the same coverage (6 holes, in PBEsol); by 0.01 eV on average and 0.02 at most with a finer k-mesh (6 holes, in PBEsol); by 0.04 eV on average and 0.14 at most with a cutoff of 600 eV and exact projectors (6 holes, in r²SCAN). At the top of a tall species the holes' distance moved one by 0.11 eV. No thicker slab of a metal was tested. No shift of a surface species from a free molecule was checked against measurements, and such a one also has the error of the face's vacuum level. The lines are for this coverage, and include the field of the species in the other cells. In three PBEsol tests outside metals, a quarter of the coverage moved a line by 0.14 to 0.37 eV, or 14 to 27% of the species' change to the vacuum level. A line also depends on its structure: bonds 0.02 Å shorter moved one molecule's Hf 4f by 0.22 eV.", "substrate": {"about": "Its own lines are of a hole in a supercell of 81 atoms of the bulk crystal, at the slab's calculated lattice. The scales' crystals have lattices of their own, so even a pure metal's line can differ a little from the one that sets its scale.", "binding_energy_eV": {"Co 2p3/2": {"r²SCAN": 778.54, "RPBE": 778.61, "PBEsol": 778.59}, "Si 2p3/2": {"r²SCAN": 99.39, "RPBE": 99.5, "PBEsol": 99.58}}, "clean_face's_work_function_eV": {"r²SCAN": 5.29, "RPBE": 5.06, "PBEsol": 5.2}, "work_function_with_the_species_in_r²SCAN_eV": 5.22}, "lines": [{"line": "S 2p3/2", "atom": "S1", "which_is": "S, bonded to 3 Si of the surface", "atoms_like_it_with_itself": 1, "bond_lengths_ang": {"surface Si": [2.34, 2.34, 2.35]}, "height_over_the_clean_face's_outermost_heavy_atom_ang": 1.2, "binding_energy_eV": {"r²SCAN": 161.64, "RPBE": 161.69, "PBEsol": 161.79}, "shifts": [{"from": "free H2S's S bonded to 2 H", "eV": {"r²SCAN": -3.27, "RPBE": -3.45, "PBEsol": -3.21}, "initial-state_part_in_r²SCAN_eV": 1.22, "final-state_part_in_r²SCAN_eV": -4.49}], "in_r²SCAN": {"bader_charge_without_and_with_the_hole_e": [-1.18, -0.82], "species'_gain_of_bader_electrons_with_the_hole": 0.64, "correction_for_the_hole's_images_already_included_eV": 0.0}}, {"line": "Si 2p3/2", "atom": "Si2", "which_is": "surface Si bonded to 3 Co, and to S of the species", "atoms_like_it_with_itself": 1, "bond_lengths_ang": {"Co": [2.26, 2.26, 2.42], "species S": [2.35]}, "height_over_the_clean_face's_outermost_heavy_atom_ang": 0.2, "binding_energy_eV": {"r²SCAN": 99.26, "RPBE": 99.34, "PBEsol": 99.48}, "shifts": [{"from": "the substrate's own line", "eV": {"r²SCAN": -0.13, "RPBE": -0.15, "PBEsol": -0.1}, "initial-state_part_in_r²SCAN_eV": 0.1, "final-state_part_in_r²SCAN_eV": -0.23}], "in_r²SCAN": {"bader_charge_without_and_with_the_hole_e": [0.69, -0.05], "correction_for_the_hole's_images_already_included_eV": 0.0}}, {"line": "Si 2p3/2", "atom": "Si3", "which_is": "surface Si bonded to 2 Co and 2 Si, and to S of the species", "atoms_like_it_with_itself": 2, "bond_lengths_ang": {"Co": [2.26, 2.27], "Si": [2.57, 2.59], "species S": [2.34]}, "height_over_the_clean_face's_outermost_heavy_atom_ang": 0.0, "binding_energy_eV": {"r²SCAN": 99.22, "RPBE": 99.32, "PBEsol": 99.45}, "shifts": [{"from": "the substrate's own line", "eV": {"r²SCAN": -0.17, "RPBE": -0.17, "PBEsol": -0.12}, "initial-state_part_in_r²SCAN_eV": 0.09, "final-state_part_in_r²SCAN_eV": -0.26}], "in_r²SCAN": {"bader_charge_without_and_with_the_hole_e": [0.6, -0.23], "correction_for_the_hole's_images_already_included_eV": 0.0}}], "agreement_of_the_functionals": {"shifts_whose_sign_they_agree_on": 2, "shifts_whose_sign_they_disagree_on": 0, "other_shifts_within_0.1_eV_of_zero_in_one_or_more": 1, "their_mean_span": "0.12 eV, or 10% of the shifts' mean size"}, "clean_face's_top_atoms'_binding_energies_in_r²SCAN_eV": ["Si bonded to 3 Co and 3 Si, 0.0 Å deep: 98.54", "Si bonded to 4 Co and 3 Si, 1.4 Å deep: 99.23", "Si bonded to 4 Co, 2.9 Å deep: 99.33"], "structure": {"about": "In Å, with z along the outward normal. The atoms with lines are numbered, and the rest of the species and the slab's nearest atoms follow.", "cell_ang": [[11.259, 0.0, 0.0], [-5.629, 9.75, 0.0], [0.0, 0.0, 19.0]], "atoms": ["S1 0.00 0.00 0.00", "Si2 1.87 -1.08 -0.93", "Si3 -1.79 -0.99 -1.12", "Co 1.83 -3.15 -1.85", "Co 3.64 -0.01 -1.85", "Co -3.71 0.01 -1.78", "Co -1.89 -3.17 -1.76", "Si -0.04 2.05 -1.13", "Co 1.80 -1.04 -3.34", "Si -1.88 1.08 -2.64", "Si -0.09 -2.22 -2.63", "Si -3.80 -2.18 -2.61", "Si 3.82 -2.21 -2.57", "Si 1.88 1.18 -2.63"]}, "run_times": ["the ground state of a slab in VASP, in PBEsol and then RPBE and then r²SCAN (82 atoms): 1,146 s on 16 vCPUs (Intel Xeon).", "a core hole of a slab in VASP, in PBEsol and then RPBE and then r²SCAN, 3 runs (82 atoms): 1,039 to 1,805 s each on 16 vCPUs (AMD EPYC)."]}